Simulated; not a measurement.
{"formula": "Cu3As4O6F6", "space_group": "I23", "property": "altermagnetism and spin splitting", "method": {"name": "r²SCAN+U (U = 3 eV on Cu)", "program": "dft", "known_error": "Its classing of a given order agreed with a second analysis for all 137 antiferromagnets in our tests, so it is as sure as the calculated order and structure."}, "notes": ["In the calculated order, spins are opposed in all of the Cu–Cu pairs at 4.00 Å and in none at 5.66 Å. The real crystal's pattern can be another.", "The remaining notes are on the crystal's structure and ground state.", "In our tests on ten oxides and oxychlorides of divalent Cu, the gap in r²SCAN with a U missed measured ones by 0.4 eV on average, and was from 1.0 too narrow to 0.4 too wide.", "r²SCAN+U can choose the wrong magnetic order, or give one to a crystal that really has none.", "With a U, an order of the d orbitals can distort a crystal far more than it really does."], "structure": {"cell": {"a": 8.007}, "sites": [["Cu", "6b", 0, 0.5, 0.5], ["As", "8c", 0.1462, 0.1462, 0.1462], ["O", "12d", 0.2382, 0, 0], ["F", "12e", 0.2664, 0.5, 0]], "relaxed_in": "r²SCAN+U (U = 3 eV on Cu)", "starting_structure": "a calculated one from the Alexandria database"}, "values": {"is_altermagnet": false, "largest_spin_moment_within_a_sphere_μB": 0.78}, "ground_state": {"method": "r²SCAN+U", "program": "dft", "energy_above_hull_meV_per_atom": 30, "magnetic_order": "antiferromagnetic"}, "notes_on_the_results": {"notes": ["It isn't an altermagnet, since a translation takes one spin's atoms to the other's, which makes the two spins' bands the same at every k-point. None of the orders that were searched is one.", "The remaining notes are on the crystal's structure and ground state.", "The crystal's relaxation began in space group I-43m with 19 atoms in the primitive cell, and didn't keep that symmetry."]}}